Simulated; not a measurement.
{"formula": "Te2SO4F6", "space_group": "P2_12_12_1", "property": "relaxed structure and formation energy", "method": {"name": "r²SCAN", "program": "our DFT code", "known_error": "On oxides and halides in our tests, it missed measured formation enthalpies by 0.07 eV per atom and volumes by 1% on average. Its competing phases and elements may have used any of our builds. Put on one zero, their energies agreed within 0.13 meV per atom in nine of ten, but about one magnetic run in fifty ended in another state."}, "notes": ["The values with spin–orbit coupling rest on a further run, with no atom moved. All the others leave it out. In our tests on six compounds, our DFT code and VASP differed by 0.01 eV per atom on average in the coupling's effect on the formation energy.", "The hull is built from a list of measured and predicted phases of these elements, in the same method. Most of those were relaxed by a learned potential and then loosely by DFT, which in a few left the potential's cell as it was.", "A label such as Te1 counts that element's sites, in the structure's order.", "Our list of phases has no other structure of this formula, so none was compared.", "The gap in r²SCAN is typically 20 to 30% too narrow, by our tests.", "With spin–orbit coupling a gap in r²SCAN is usually too narrow, so it needn't be nearer the real one than the gap without."], "caution": "Some of these results are doubtful; see the notes after them.", "structure": {"cell": {"a": 9.019, "b": 9.086, "c": 9.698}, "sites": [["Te", "4a", 0.0446, 0.1529, 0.0336], ["Te", "4a", 0.0632, 0.6724, 0.9165], ["S", "4a", 0.1597, 0.4589, 0.2165], ["O", "4a", 0.0445, 0.3508, 0.1754], ["O", "4a", 0.1327, 0.5081, 0.3604], ["O", "4a", 0.1586, 0.5865, 0.1229], ["O", "4a", 0.1915, 0.6108, 0.7138], ["F", "4a", -0.0067, 0.9766, 0.6027], ["F", "4a", 0.0857, 0.9704, 0.9406], ["F", "4a", 0.0656, 0.2213, 0.7298], ["F", "4a", 0.1057, 0.2005, 0.4721], ["F", "4a", 0.1515, 0.0767, 0.1805], ["F", "4a", 0.2297, 0.2195, 0.9672]], "relaxed_in": "r²SCAN", "before_relaxation": {"source": "a calculated one from the Materials Project", "space_group": "P2_12_12_1", "cell": {"a": 9.06, "b": 9.083, "c": 10.148}, "sites": [["Te", "4a", 0.0434, 0.1418, 0.0451], ["Te", "4a", 0.0541, 0.6654, 0.9163], ["S", "4a", 0.1685, 0.4514, 0.2075], ["O", "4a", 0.0504, 0.3404, 0.1739], ["O", "4a", 0.1375, 0.5115, 0.3419], ["O", "4a", 0.1709, 0.5702, 0.1081], ["O", "4a", 0.184, 0.6214, 0.713], ["F", "4a", 0.0006, 0.9665, 0.6075], ["F", "4a", 0.0744, 0.9539, 0.9517], ["F", "4a", 0.0818, 0.2198, 0.7174], ["F", "4a", 0.108, 0.1879, 0.4651], ["F", "4a", 0.1592, 0.061, 0.1804], ["F", "4a", 0.2243, 0.2079, 0.9675]]}}, "values": {"formation_energy_eV_per_atom": -1.823, "energy_above_hull_meV_per_atom": 0, "cohesive_energy_eV_per_atom": 3.68, "band_gap_eV": 4.7, "gap_is_direct": false, "least_direct_gap_eV": 4.76, "density_g_per_cm3": 3.89, "volume_Å3_per_atom": 15.28, "magnetic_order": "none", "formation_energy_with_spin_orbit_eV_per_atom": -1.812, "band_gap_with_spin_orbit_eV": 4.56, "least_direct_gap_with_spin_orbit_eV": 4.59, "dimensions_of_bonding": 3, "is_polar": false, "nearest_neighbours_Å": {"S–O": 1.47, "Te–F": 1.85}, "neighbours": {"Te1 and Te2": "3 F at 1.85 to 1.92 Å and 2 O at 2.26 to 2.35 Å", "S": "4 O (1 at 1.47, 1 at 1.48 and 2 at 1.49 Å)", "O1, O2, O3 and O4": "1 S at 1.47 to 1.49 Å and 1 Te at 2.26 to 2.35 Å (S–O–Te 122 to 143°)", "F1, F2, F3, F4, F5 and F6": "1 Te at 1.85 to 1.92 Å"}, "lowest_mixture_of_other_formulas": [{"formula": "TeF4", "space_group": "P2_12_12_1", "share_of_atoms": 0.577, "formation_energy_eV_per_atom": -2.231, "structure_is_from": "the Materials Project"}, {"formula": "TeS4O14", "space_group": "P2_1/c", "share_of_atoms": 0.244, "formation_energy_eV_per_atom": -1.166, "structure_is_from": "the Materials Project"}, {"formula": "TeSO5", "space_group": "P-1", "share_of_atoms": 0.179, "formation_energy_eV_per_atom": -1.209, "structure_is_from": "the Materials Project"}], "energy_above_that_mixture_meV_per_atom": -35}, "notes_on_the_results": {"notes": ["DFT reaches this structure both by itself and after a learned potential has taken the relaxation's first steps. No distortion of lower symmetry was looked for, except any that an order of spins or orbitals brings, so the crystal may be unstable against one.", "Through its 2 O and 3 F, each Te shares corners with 2 S. Through its 4 O, S shares corners with 4 Te.", "The formation energy is relative to trigonal Te, orthorhombic S₈, O₂ molecules and F₂ molecules.", "The relaxed crystal is itself among the listed phases, one from the Materials Project, and the Materials Project or the COD lists a sample in its space group.", "No moments survive from a start with parallel spins.", "The band gap is indirect, from a point near k = (0, 0, 0.33) to the zone-boundary point k = (0, 0.5, 0.5). The least direct gap lies at a point near k = (0, 0, 0.22). Here k is in the reciprocal axes of the conventional cell.", "Its band edges weren't searched for again with spin–orbit coupling, so its gap with that may be too wide."]}, "run_times": {"relaxation_and_ground_state": ["The learned potential PET-MAD, first guess at the structure, which DFT may not use (52 atoms): 14 s on 4 vCPUs (Intel Xeon).", "Our DFT code, r²SCAN single point, 3 runs (52 atoms): from 38 s (54 k-points) to 42 s (3×3×3 k-mesh, spin-polarised) on 16 vCPUs (AMD EPYC), summing to 2.0 min.", "Our DFT code, r²SCAN single point (52 atoms, 8 k-points): 43 s on 4 vCPUs (AMD EPYC).", "Our DFT code, r²SCAN relaxation, 2 runs (52 atoms): 31 s (8 k-points, 10 steps) and 55 s (3×3×3 k-mesh, 11 steps) on 16 vCPUs (AMD EPYC).", "Our DFT code, r²SCAN single point with band energies, 3 runs (52 atoms, 3×3×3 k-mesh): from 29 s (bands at 10 k-points) to 53 s (bands at 44 k-points) on 16 vCPUs (AMD EPYC), summing to 1.9 min.", "Our DFT code, r²SCAN+SOC single point with band energies (52 atoms, 8 k-points, bands at 16 k-points): 1.7 min on 16 vCPUs (AMD EPYC).", "Together these used 1.9 vCPU-hours."]}}